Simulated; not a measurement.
{"formula": "Y6Si2BiTe3", "space_group": "C2/m", "property": "Bader charges", "method": {"name": "r²SCAN+rVV10, with Bader's analysis of the density", "program": "our DFT code", "known_error": "In our tests on over 100 crystals, our DFT code's and VASP's mean charges of an element differed by 0.01 e in the median, and by about 0.3 e at most, in perchlorates, where our DFT code's match a calculation with all the electrons."}, "notes": ["A Bader charge is not an oxidation state: in a salt it's usually smaller, and in an alloy it also counts how the atoms share the space.", "Our own script averages the atoms' charges, and gives any maximum of the density on a bond between two like atoms of a non-metal or metalloid to those atoms.", "Electrons between the atoms, as in an electride, count as an atom's unless the density has a maximum there.", "The values leave out spin–orbit coupling."], "values": {"mean_charges_e": {"Y": 1.72, "Si": -2.17, "Bi": -1.7, "Te": -1.42}, "mean_basin_volumes_Å3": {"Y": 16.8, "Si": 36.3, "Bi": 41.5, "Te": 41.4}}, "structure": {"cell": {"a": 18.831, "b": 4.275, "c": 8.673, "beta": 103.77}, "sites": [["Y", "4i", 0.1694, 0, 0.1124], ["Y", "4i", 0.1746, 0, 0.5674], ["Y", "4i", 0.4872, 0, 0.745], ["Si", "4i", 0.3318, 0, 0.6638], ["Bi", "2a", 0, 0, 0], ["Te", "2c", 0, 0, 0.5], ["Te", "4i", 0.3375, 0, 0.1659]], "relaxed_in": "r²SCAN+rVV10", "starting_structure": "a calculated one from the Alexandria database"}, "ground_state": {"method": "r²SCAN+rVV10", "program": "our DFT code", "energy_above_hull_meV_per_atom": 11, "magnetic_order": "none"}, "run_times": {"this_property": ["Our DFT code, r²SCAN+rVV10 single point with Bader charges (12 atoms, 288 k-points): 18 s on 16 vCPUs (AMD EPYC)."]}}